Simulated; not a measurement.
{"step": "hfac* + HCOOH* → Hhfac* + HCOO*", "abbreviations": {"Hhfac": "hexafluoroacetylacetone (enol), C5H2O2F6", "hfac": "hexafluoroacetylacetonate, C5HO2F6"}, "face": "Ru(0001)", "about": "Part of a network of reactions for the thermal atomic layer deposition of Ru on itself. The slab was cut from the crystal at rev-vdW-DF2's lattice (a = 2.711, c = 4.276 Å), and is 6.4 Å thick, with its lowest 50% of atoms held. In rev-vdW-DF2's tests of this slab with Cl, CO and an adatom, a finer k-mesh than the energies' moved an energy of adsorption by up to 0.01 eV (0.5%), a wider cell (where the site was the same) by 0.01 eV (0.6%), and more held layers by 0.07 eV (3.3%), where the percentages are of those energies' mean size.", "method": "Plane-wave PAW DFT in our DFT code. rev-vdW-DF2 made the structures and vibrations, from starts that learned potentials proposed, and r²SCAN+rVV10, optB88-vdW and RPBE are single points on those structures. optB88-vdW is close kin to rev-vdW-DF2, so their agreement shows little, and RPBE has no dispersion, so it binds large fragments too weakly. A star marks what is adsorbed. Each fragment is alone in its cell on a clean face, where a film that grows is crowded and rough. Energies are electronic, with no zero-point energy unless they say so. The slab is Ru100, with its lowest 50 atoms held, in a cell of 1.59 nm² by 25 Å, with a dipole correction. Its k-mesh is 2×2 shifted for structures and 3×3 shifted for energies, which are extrapolated from a Gaussian smearing of 0.2 eV. Each energy had a search for lower electronic states. rev-vdW-DF2's also tested for a magnet, and the other methods have spin only where it found one. Wavenumbers are with the slab held still, so by the reduced mass the stretch of a bond to one of its atoms is too low, by up to about half where that atom is much the lighter. Reactants and products are each at their lowest found, and apart, from runs that aren't among those timed here. Atoms count as bonded within 1.22 times the sum of their covalent radii plus 0.1 Å, and hollows of different stacking aren't told apart.", "search": "The learned potential PET-MAD began 18 scans and 40 guesses with the bonds half made, and refined the lowest, which it also tried at 24 other places. Another learned potential climbed from 32 copies of the lowest tops. DFT tried 3 of the lowest paths, and a lower one may exist. Moves between sites and conformers are taken to be faster than the step. One calculator jumped between all these structures, which is the likely cause of any warning on its trajectory's energy.", "known_errors": ["Against 15 barriers of small molecules on Ru, Rh, Ir and NiAl, derived from measurements (three are those of functionals that match molecular beams, one of them RPBE), the mean absolute error was 0.41 eV (46% of the mean size) in rev-vdW-DF2, 0.50 (55%) in r²SCAN+rVV10, 0.35 (39%) in optB88-vdW and 0.16 (18%) in RPBE. On average rev-vdW-DF2 put the 7 from the gas 0.56 eV (77%) too low, the 5 splittings on the surface 0.29 eV (31%) too low and the 3 recombinations 0.28 eV (22%) too high. In rev-vdW-DF2, 29 differences between them of over 0.2 eV (0.87 on average) were 58% off, and 86% had the right sign. So rev-vdW-DF2 missed our pass mark (0.2 eV and 25%, with differences under 50% off and 85% right in sign). RPBE met it. Trends between faces are barely tested. No measured case had a halogen, a precursor or a large ligand, or was on Mo or a silicide.", "A random 162 steps were searched again on PET-MAD alone, about three times as hard and from another seed. In rev-vdW-DF2 its top was over 0.1 eV lower (about 14% of a typical barrier) in 24, and that much higher in 11. Only 10 of the lower ones were converged saddles that lead to the products, and those were at most 0.5 eV lower.", "As a test of the program alone, VASP made r²SCAN+rVV10 single points on the same structures for 1099 steps of smaller fragments without spin. Its barriers differed from our DFT code's by a mean 0.004 eV (0.6% of their mean size), and by at most 0.03."], "outcome": "The top is a saddle that was converged on DFT's forces, with a negative curvature along its mode. DFT relaxations from its two sides gave the structures before and after it. Those could stop at 0.05 eV/Å, so either may be a shelf and no true minimum.", "top_above_the_reactants_eV": {"rev-vdW-DF2": 0.09, "r²SCAN+rVV10": 0.06, "optB88-vdW": 0.02, "RPBE": 0.23, "range": "0.21 eV, of values near zero (0.07 eV without RPBE)"}, "reaction_energy_eV": {"rev-vdW-DF2": -0.6, "r²SCAN+rVV10": -0.68, "optB88-vdW": -0.63, "RPBE": -0.49, "range": "0.19 eV, 32% of their mean size (0.08 eV without RPBE)", "signs": "agree"}, "rates": {"about": "By transition-state theory, at kT/h over the highest in free energy of the top and the two sides, with no tunnelling, diffusion or count of equivalent paths. Where two fragments meet, a constant is per site, and is to be multiplied by both coverages. The adsorbate's atoms vibrate harmonically on a rigid slab, with imaginary modes and those under 50 cm⁻¹ raised to that, which understates the entropy of what is loosely bound.", "°C": [200, 300, 400], "forward": {"rev-vdW-DF2_zero_point_change_to_the_top_eV": -0.06, "rev-vdW-DF2_prefactor_over_the_top_at_300_°C_per_s": "1.3e+12", "log10_rate_constant_per_s": {"rev-vdW-DF2": [11.7, 11.8, 11.9], "r²SCAN+rVV10": [12.1, 12.1, 12.1], "optB88-vdW": [12.4, 12.4, 12.4], "RPBE": [10.2, 10.6, 10.8], "range": [2.2, 1.8, 1.6], "range_without_RPBE": [0.7, 0.6, 0.5]}}, "backward": {"rev-vdW-DF2_zero_point_change_to_the_top_eV": -0.09, "rev-vdW-DF2_prefactor_over_the_top_at_300_°C_per_s": "8.1e+12", "log10_rate_constant_per_s": {"rev-vdW-DF2": [6.4, 7.6, 8.4], "r²SCAN+rVV10": [5.9, 7.2, 8.1], "optB88-vdW": [6.8, 7.9, 8.7], "RPBE": [6.2, 7.4, 8.2], "range": [0.9, 0.7, 0.6], "range_without_RPBE": [0.9, 0.7, 0.6]}}}, "in_rev-vdW-DF2": {"apart": {"hfac*": "O to 2 Ru (×2); C to 1 Ru (×2); C to 2 Ru", "HCOOH*": "O to 1 Ru", "HCOO*": "O to 1 Ru (×2)", "Hhfac*": "O to 1 Ru (×2); C to 1 Ru (×3)"}, "along_the_path": {"before": {"eV_against_the_top_on_the_structures_mesh": -0.2, "parting_O18–H19_Å": 1.02, "forming_O1–H19_Å": 1.59, "bonded": "O to 1 Ru (×3); C to 1 Ru (×3)"}, "top": {"eV_against_the_top_on_the_structures_mesh": 0.0, "parting_O18–H19_Å": 1.37, "forming_O1–H19_Å": 1.08, "bonded": "O to 1 Ru (×3); C to 1 Ru (×3)"}, "after": {"eV_against_the_top_on_the_structures_mesh": -0.87, "parting_O18–H19_Å": 2.48, "forming_O1–H19_Å": 1.02, "bonded": "O to 1 Ru (×4); C to 1 Ru (×3)"}}, "at_the_top": {"bonds_to_the_slab_Å": {"O1–Ru(s)": [2.2], "C2–Ru(s)": [2.14], "C3–Ru(s)": [2.29], "C5–Ru(s)": [2.21], "O6–Ru(s)": [2.09], "O15–Ru(s)": [2.08]}, "own_bonds_Å": {"O1–C2": 1.43, "C2–C3": 1.48, "C3–C5": 1.44, "C5–O6": 1.35, "C5–C7": 1.53, "C7–F8": 1.39, "C7–F9": 1.35, "C7–F10": 1.35, "C2–C11": 1.52, "C11–F12": 1.36, "C11–F13": 1.36, "C11–F14": 1.35, "O15–C16": 1.27, "C16–O18": 1.26}, "bader_charge_e": -1.57, "bader_charges_e": {"O1": -1.09, "C2": 0.35, "C3": -0.12, "C5": 0.55, "O6": -1.01, "C7": 1.7, "F8": -0.63, "F9": -0.61, "F10": -0.64, "C11": 1.73, "F12": -0.61, "F13": -0.64, "F14": -0.64, "O15": -1.12, "C16": 1.6, "O18": -1.18}, "work_function_eV": {"clean": 5.29, "with_it": 5.31}, "d_band_centre_of_the_bonded_atoms_when_clean_eV": -1.46, "largest_move_of_a_slab_atom_Å": 0.1, "wavenumbers_cm-1": "115i 41 54 56 60 70 75 86 98 115 146 187 193 222 231 241 257 292 308 322 368 383 413 439 445 490 510 541 551 604 636 680 701 721 757 782 868 892 942 971 980 1021 1051 1085 1097 1097 1148 1176 1210 1268 1303 1343 1398 1471 1966 2919 3063", "structure_Å": "O1 0.00 0.00 1.84; C2 -1.17 0.81 2.02; C3 -0.99 2.27 2.14; H4 -1.85 2.75 2.61; C5 0.20 3.08 2.13; O6 1.46 2.63 1.98; C7 0.14 4.33 3.00; F8 0.96 5.34 2.51; F9 0.60 4.07 4.24; F10 -1.10 4.87 3.12; C11 -2.02 0.21 3.13; F12 -1.37 0.26 4.33; F13 -2.32 -1.10 2.92; F14 -3.19 0.88 3.28; O15 3.78 0.86 2.09; C16 3.11 0.37 3.06; H17 3.54 0.60 4.06; O18 2.09 -0.36 3.02; H19 0.86 -0.05 2.50; Ru(s) 0.80 0.74 -0.07; Ru(s) -1.92 0.79 0.02; Ru(s) -0.61 3.18 0.08; Ru(s) 2.11 3.13 0.05; Ru(s) 3.53 0.78 0.03"}}, "notes": ["Whatever has over nine atoms other than H is in a wider cell than the rest. Each energy is taken against its own cell's clean slab."], "notes_on_the_results": {"doubts": ["The minimum just before the top, with the reactants side by side, lies 0.11 eV below them apart, so the barrier from there is that much higher."]}, "run_times": ["a search for a fragment's poses with the learned potential PET-MAD (114 atoms): 372 s on 16 vCPUs (AMD EPYC).", "a search for a step's saddles with the learned potential PET-MAD (119 atoms): 1,262 s on 16 vCPUs (AMD EPYC).", "rev-vdW-DF2 search for a saddle and its ends in our DFT code, with the learned potential PET-MAD choosing the steps (119 atoms): 2,920 s on 16 vCPUs (Intel Xeon).", "rev-vdW-DF2 relaxation of a slab in our DFT code (100 atoms): 82 s on 16 vCPUs (AMD EPYC).", "rev-vdW-DF2 single point on a slab in our DFT code, with a search for lower electronic states, 3 runs (100 to 119 atoms): 47 to 897 s each on 16 vCPUs (AMD EPYC).", "r²SCAN+rVV10 single point on a slab in our DFT code, with a search for lower electronic states, 2 runs (100 to 119 atoms): 266 to 388 s each on 16 vCPUs (AMD EPYC).", "optB88-vdW single point on a slab in our DFT code, with a search for lower electronic states, 2 runs (100 to 119 atoms): 78 to 209 s each on 16 vCPUs (AMD EPYC).", "RPBE single point on a slab in our DFT code, with a search for lower electronic states, 2 runs (100 to 119 atoms): 54 to 109 s each on 16 vCPUs (AMD EPYC).", "searches for saddles and their ends with a learned potential, and not DFT (119 atoms): 34 s on one shared H100.", "rev-vdW-DF2 force constants of an adsorbate by finite differences in our DFT code, 4 runs (119 atoms): 1,040 to 4,438 s each on 16 vCPUs (AMD EPYC, Intel Xeon)."]}